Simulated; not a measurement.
{"formula": "LiTiO(PO4)", "space_group": "P-1", "property": "Bader charges", "method": {"name": "r²SCAN, with Bader's analysis of the density", "program": "our DFT code", "known_error": "In our tests on over 100 crystals, our DFT code's and VASP's mean charges of an element differed by 0.01 e in the median, and by about 0.3 e at most, in perchlorates, where our DFT code's match a calculation with all the electrons."}, "notes": ["Sites are numbered by element in the order of the structure's list, and are given only where an element's atoms differ by 0.05 e or more.", "A Bader charge is not an oxidation state: in a salt it's usually smaller, and in an alloy it also counts how the atoms share the space.", "Our own script averages the atoms' charges, and gives any maximum of the density on a bond between two like atoms of a non-metal or metalloid to those atoms.", "The remaining notes are on the crystal's structure and ground state.", "A real form can lie above another if it is made at high pressure or temperature. DFT can also misrank two forms, as r²SCAN puts rutile above anatase, and hcp Co above bcc.", "In a wide-gap oxide of Ti, V, Nb, Ta, Mo or W, the gap in r²SCAN is typically 0 to 15% below the measured edge of absorption, by our tests."], "values": {"mean_charges_e": {"Li": 0.92, "Ti": 2.39, "P": 3.89, "O": -1.44}, "charges_of_unlike_sites_e": {"O1": -1.51, "O2": -1.52, "O3": -1.55, "O4": -1.14, "O5": -1.52, "O6": -1.14, "O7": -1.48, "O8": -1.52, "O9": -1.52, "O10": -1.5}, "mean_basin_volumes_Å3": {"Li": 3.3, "Ti": 6.9, "P": 2.7, "O": 14.7}}, "structure": {"cell": {"a": 6.902, "b": 7.156, "c": 7.878, "alpha": 90.61, "beta": 91.4, "gamma": 117.05}, "sites": [["Li", "2i", 0.1915, 0.1884, 0.064], ["Li", "2i", 0.2886, 0.7083, 0.436], ["Ti", "2i", 0.252, 0.9813, 0.7369], ["Ti", "2i", 0.2543, 0.4835, 0.7621], ["P", "2i", 0.2311, 0.761, 0.0943], ["P", "2i", 0.2695, 0.2476, 0.4055], ["O", "2i", 0.0533, 0.0894, 0.3207], ["O", "2i", 0.0756, 0.6554, 0.239], ["O", "2i", 0.1469, 0.8854, 0.9799], ["O", "2i", 0.2291, 0.7406, 0.6681], ["O", "2i", 0.2452, 0.4189, 0.5095], ["O", "2i", 0.2674, 0.2595, 0.8303], ["O", "2i", 0.2594, 0.5947, 0.9886], ["O", "2i", 0.361, 0.1326, 0.522], ["O", "2i", 0.4201, 0.3445, 0.2564], ["O", "2i", 0.4463, 0.9126, 0.1826]], "relaxed_in": "r²SCAN", "starting_structure": "a measured one from the Crystallography Open Database"}, "ground_state": {"method": "r²SCAN", "program": "our DFT code", "energy_above_hull_meV_per_atom": 14, "magnetic_order": "none"}, "notes_on_the_results": {"notes": ["The remaining notes are on the crystal's structure and ground state.", "The crystal lies 14 meV per atom above another structure of this formula, a measured one (COD 1528405) in space group Pnma."]}, "run_times": {"this_property": ["Our DFT code, r²SCAN single point with Bader charges (32 atoms, 120 k-points): 30 s on 16 vCPUs (AMD EPYC)."]}}